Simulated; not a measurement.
{"formula": "Ti5Rh4Cu", "space_group": "P4/mmm", "property": "optical response and colour of a metal", "method": {"name": "r²SCAN", "program": "dft", "known_error": "In our tests on 21 metals, its reflectance near 633 nm missed the measured one by 4 percentage points in the median, but by 19 to 28 in copper, TiN and AuAl₂, and in an earlier test by 38 in VN."}, "notes": ["The spectrum is that of independent particles, without local fields or spin–orbit coupling. The free electrons' damping isn't calculated, but taken as 0.1 eV. The transitions between bands are smeared by 0.1 eV, and their lifetimes, which would smooth peaks and dips, are left out.", "A reflectance is a flat surface's at normal incidence, and the colour is that of its mirror reflection in daylight. They and ε are means over polarisations. The film is free-standing and has that mean ε, and the sunlight is AM1.5G. The sphere is far smaller than the wavelength, and a value for a range is a mean over photon energy. The dip is the lowest clear local minimum from 390 to 750 nm, and its place is only rough.", "These are the figures of the magnetic order that is given, and can change much with that order. The plasma energy and colour can be far off if the moments are false.", "The lowest plasmon is taken as the first energy at which ε₁ rises through zero with an ε₂ under 2, or under 5 if that zero is sharp. The strongest peak of energy loss can lie far higher. Over 8 eV ε₁ often grazes zero, so the plasmon can be many eV wide, and another zero could have counted. Its energy hasn't been tested against measurement."], "caution": "The crystal's structure or ground state is in some doubt; see the notes after the results.", "values": {"unscreened_plasma_energy_of_free_electrons_eV": 4.29, "least_unscreened_plasma_energy_over_polarisations_eV": 1.99, "polarisation_of_plasmon_and_onset": "across c", "lowest_plasmon_eV": 11.78, "interband_onset_eV": null, "reflectance_percent": {"450 nm": 44, "550 nm": 36, "633 nm": 44, "650 nm": 45}, "permittivity_at_633_nm": {"ε1": 0.85, "ε2": 11}, "dip_in_reflectance": {"wavelength_nm": 540, "reflectance_percent": 36}, "interband_ε2": {"0.5 eV": 80, "0.75 eV": 55, "1 eV": 32, "1.25 eV": 22, "1.5 eV": 16, "2 eV": 11, "3 eV": 17, "5 eV": 12}, "colour_CIELAB": {"L*": 69, "a*": 6, "b*": -6, "C*": 9}, "sunlight_absorbed_by_an_opaque_piece_percent": 43, "daylight_through_a_10_nm_film_percent": 38, "width_of_hyperbolic_range_eV": 0.0, "absorption_of_a_small_sphere_in_water_um2_per_um3": {"400 to 700 nm": 12, "700 to 1350 nm": 7.0}, "mean_interband_ε2_from_800_to_2500_nm": 37}, "structure": {"cell": {"a": 3.081, "c": 15.452}, "sites": [["Ti", "1a", 0, 0, 0], ["Ti", "2g", 0, 0, 0.2004], ["Ti", "2g", 0, 0, 0.4018], ["Rh", "2h", 0.5, 0.5, 0.099], ["Rh", "2h", 0.5, 0.5, 0.2976], ["Cu", "1d", 0.5, 0.5, 0.5]], "relaxed_in": "r²SCAN", "starting_structure": "a calculated one from the Alexandria database"}, "ground_state": {"method": "r²SCAN", "program": "dft", "energy_above_hull_meV_per_atom": 50, "magnetic_order": "antiferromagnetic"}, "notes_on_the_results": {"notes": ["The free electrons' plasma energy is 4.29 eV (5.1 across c and 2.0 along c). The plasmon is given for light polarised across c, where the crystal conducts best. That polarisation's ε₁ first rises through zero at 1.80 eV, but with an ε₂ of 12 that is too damped to count as a plasmon. The lowest zero that is sharp, or has little loss, is the plasmon at 11.78 eV.", "Up to 8 eV, the mean ε₂ of the transitions between bands has a local peak of 24 at 4.0 eV. For light polarised across c, the ε₂ of the transitions between bands is already over 1 at 0.3 eV, the lowest energy that is looked at, so no onset is given. A clear window, in which it stays under 1 just above the plasmon, is looked for only where the plasmon lies under 5 eV.", "At 633 nm, by axis, ε is 2.8 + 11i across c and −3.1 + 12i along c. Depending on the polarisation, it reflects 40% across c and 51% along c, a contrast of 12 points by the unrounded values.", "Between 0.5 and 5 eV, a small sphere of it in water absorbs with its most prominent peak at 2.04 eV, where its cross-section for each volume is 16 μm² per μm³ and ε is −1.6 + 11i for the polarisation that absorbs most. By 5 eV that cross-section has risen further, to 39. The sphere's plasmon needs ε₁ near −3.5 and a small ε₂.", "From 1.80 eV to 2.10 eV, ε₁ is negative for one polarisation and positive for another, and that is the widest of several such stretches. But to count as hyperbolic it has to be larger in size than ε₂ in both, and no such range is 0.05 eV wide. Within that stretch it comes nearest at 1.96 eV, where ε is 2.9 + 11i across c and −3.1 + 12i along c.", "The remaining notes are on the crystal's structure and ground state.", "DFT often gives a metal weak moments that the real one lacks, so this one's may not be real."]}, "run_times": {"this_property": ["r²SCAN single point with independent-particle optics (10 atoms, 576 k-points, 288-point k-mesh for the optics, 169 bands, k·p interpolation between the k-points, spin-polarised): 4.6 min on 4 vCPUs (AMD EPYC)."]}}